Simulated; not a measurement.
{"material": "amorphous SiO₂/largely crystalline HfO₂ with an oxide layer of 75% B and 25% Lu", "family": "dipole layers between amorphous silica and largely crystalline hafnia", "design": {"dopant": "Lu", "codopant": "B", "share": 75}, "added_cations_1e14_per_cm2": {"B": 5.44, "Lu": 1.81}, "method": "Learned potentials made this structure. NEP89 quenched the two films, and PET-MAD relaxed them, and then, with every mass set to 25 u, melted the middle of the stack at 5000 K, held it at 3200 K for 4.5 ps, cooled it to 1400 K in 9 ps and then to 100 K, and relaxed it. r²SCAN at 500 eV (PAW, Γ point, dipole correction) then relaxed it for up to 12 steps, towards 0.12 eV/Å. Atoms tagged 0 stayed where the potentials put them, and those tagged 2 moved as one body. The undoped stacks' and crystalline oxides' values were calculated beforehand in the DFT code, with the same PAW files. A threshold shift is the vacuum step of a blank, which is the same stack with a layer of HfO₂, less this stack's.", "check_against_measurements": "This method missed its check: for six elements, differences between mean shifts were 0.32 V off, where 0.25 was allowed and predicting no change gives 0.44. That supports a large change's direction, and not its size. The other quantities are unchecked. No measured shift was compared for B. No measured shift was compared for Lu.", "limits": "There is no silicon channel, gate metal or fixed charge, and the layer was put at the interface by hand. The potentials have no explicit long-range electrostatics. PET-MAD's energies favour large dipoles more than r²SCAN's do, so it probably exaggerates differences between layers. The slab's free faces can set its gap. The melt's height is fixed by an assumed volume for each oxide, which the added thickness mostly repeats.", "note": "This is one small glass. Its step scatters from glass to glass by 0.6 to 1.2 V, depending on the layer, so only the mean of many is a prediction. A state's shares are as the DFT code divides it among the atoms, and another division would give other shares.", "zero_of_the_shifts": "The blank only adds HfO₂ to HfO₂, which should shift nothing, yet its vacuum step lies 0.26 ± 0.05 V from that of the stack with no layer, for an unknown cause. So the zero of these shifts is unsure by about that much, and those from the blank were mostly more negative than the measured ones. This layer's mean shift is negative from the blank and positive from the stack with no layer, so the calculation doesn't show which way it moves a threshold.", "threshold_shift_of_all_cells_V": {"mean": -0.133, "standard_error": 0.079, "cells": 128, "mean_from_the_stack_with_no_layer": 0.132}, "r2SCAN": {"vacuum_step_hafnia_less_silica_eV": -2.883, "slab_gap_eV": 3.399, "highest_filled_state_shares": {"O": 0.93, "Si": 0.01, "Hf": 0.01, "B": 0.02, "Lu": 0.03}, "lowest_empty_state_shares": {"O": 0.4, "Si": 0.0, "Hf": 0.6, "B": 0.0, "Lu": 0.0}, "threshold_shift_V": 1.239, "largest_force_left_eV_per_angstrom": 0.076, "dopants": {"B": {"effective_coordination_number": 2.93, "oxygen_bond_angstrom": 1.37, "share_of_its_oxygens_on_Si": 0.12, "share_of_its_oxygens_on_Hf": 0.75}, "Lu": {"effective_coordination_number": 5.02, "oxygen_bond_angstrom": 2.195, "share_of_its_oxygens_on_Si": 0.27, "share_of_its_oxygens_on_Hf": 0.82}}, "Si_O_Si_bridges": 43, "oxygens_on_one_Si": 10, "O_O_bonds": 0}, "structure_from_the_learned_potentials": {"cell_angstrom": [10.5, 10.5, 29.0], "elements": "O Si Si O O Si Si O O Si O O Si O O O O O Si O O O O O O O O O Si O O Si O O O Si Si O O O Si O O O Si O O Si O O Si Si Si O Si O O O O Si O O Si Si Si O Si Si O O O O O O Hf O Hf Hf O O O O Hf Hf O Hf O O O O O O Hf Hf O O Hf Hf O O Hf O O Hf Hf O O O O Hf Hf O O Hf O O Hf O O O O O Hf O O Hf O Hf O Hf O O O O Hf O O O Hf O O O O Hf O B O O B O Lu O O O O B B O O O B Lu B O", "tags": "01110100000101101000111101010101000000001111011110100011100101011101100111221122212122111222121122112212222111121121112212121211122222121122112111111111111111111111", "positions_angstrom": [[0.079, 10.281, 7.827], [8.091, 3.026, 11.672], [7.312, 5.744, 10.814], [0.725, 3.646, 9.964], [1.404, 2.57, 7.623], [6.783, 3.361, 9.239], [5.028, 10.358, 7.192], [2.867, 2.865, 5.513], [10.083, 4.404, 7.847], [9.795, 4.608, 6.236], [2.537, 8.238, 8.596], [8.049, 2.783, 10.052], [1.362, 2.436, 6.002], [9.775, 0.426, 12.83], [6.321, 10.042, 11.211], [9.0, 10.304, 5.668], [8.532, 6.766, 10.477], [5.268, 10.115, 8.771], [1.043, 3.939, 8.423], [8.203, 4.44, 5.884], [0.199, 8.494, 10.359], [6.022, 6.54, 11.388], [1.427, 1.853, 11.908], [3.986, 0.561, 10.756], [4.459, 1.349, 6.888], [0.6, 0.15, 14.731], [0.972, 0.906, 5.612], [4.408, 8.361, 10.497], [0.024, 10.211, 6.19], [1.849, 4.498, 12.16], [4.045, 9.175, 6.658], [4.333, 2.152, 10.915], [6.815, 3.069, 7.667], [0.403, 8.743, 5.668], [2.076, 5.134, 8.028], [9.358, 0.05, 8.88], [3.682, 5.298, 8.25], [0.218, 3.483, 5.475], [10.279, 6.094, 5.786], [7.656, 1.917, 5.549], [4.502, 6.798, 10.906], [2.337, 0.084, 16.647], [7.693, 4.59, 11.911], [3.099, 2.992, 10.243], [0.621, 7.326, 6.409], [4.086, 5.663, 9.79], [7.345, 1.862, 12.487], [5.005, 9.864, 10.336], [8.539, 9.25, 9.402], [2.228, 7.192, 6.198], [1.047, 0.872, 16.122], [4.264, 2.882, 6.359], [7.805, 0.562, 6.413], [8.265, 0.832, 7.958], [10.351, 1.429, 11.668], [5.554, 2.629, 9.98], [6.837, 4.978, 9.452], [6.435, 10.212, 6.409], [4.238, 3.925, 7.617], [1.896, 6.119, 11.916], [4.31, 6.599, 7.497], [1.505, 6.441, 10.358], [3.308, 7.849, 7.207], [1.791, 3.281, 11.116], [1.143, 7.665, 9.316], [9.984, 0.811, 10.214], [7.058, 3.302, 6.096], [9.067, 8.308, 10.638], [3.436, 6.599, 12.123], [5.545, 3.432, 5.48], [0.199, 7.421, 7.993], [9.669, 2.852, 12.005], [9.574, 7.01, 19.873], [4.322, 7.222, 19.901], [4.252, 3.714, 21.999], [0.37, 3.717, 23.474], [5.703, 8.823, 19.389], [7.462, 10.348, 12.761], [5.667, 5.469, 21.516], [3.138, 5.464, 21.711], [2.812, 0.213, 23.522], [8.684, 0.189, 14.901], [6.915, 1.963, 23.1], [3.172, 7.175, 18.341], [8.389, 5.464, 21.712], [6.916, 8.962, 23.1], [9.534, 4.074, 19.861], [1.626, 2.335, 15.62], [7.911, 5.391, 17.692], [8.061, 7.212, 23.523], [5.621, 3.717, 23.472], [5.664, 1.967, 21.514], [3.129, 0.356, 18.463], [1.667, 8.961, 23.101], [8.157, 1.913, 18.402], [1.428, 7.439, 19.181], [1.666, 5.463, 23.102], [4.253, 7.214, 22.001], [2.148, 2.186, 18.527], [10.31, 6.134, 17.39], [1.666, 1.963, 23.1], [0.37, 0.217, 23.473], [2.12, 7.095, 16.08], [9.503, 3.714, 22.0], [9.502, 7.215, 22.0], [0.37, 7.218, 23.476], [0.416, 1.968, 21.516], [10.246, 1.005, 17.102], [4.365, 6.539, 16.552], [0.515, 5.548, 19.27], [7.526, 5.328, 19.575], [3.139, 8.963, 21.712], [0.946, 6.756, 13.066], [8.243, 7.267, 17.071], [8.062, 0.212, 23.522], [4.647, 0.244, 19.943], [2.566, 3.48, 17.033], [2.904, 4.904, 15.571], [2.811, 7.211, 23.524], [3.138, 1.966, 21.71], [1.559, 10.098, 19.245], [8.388, 8.964, 21.712], [0.41, 6.683, 14.944], [2.812, 3.713, 23.525], [4.134, 8.982, 18.051], [9.502, 0.215, 21.998], [6.838, 10.27, 18.565], [8.136, 0.424, 17.046], [9.569, 0.189, 19.943], [4.251, 0.214, 21.999], [5.62, 0.218, 23.472], [0.417, 5.468, 21.517], [8.388, 1.965, 21.71], [5.62, 7.217, 23.475], [10.436, 8.974, 19.37], [0.416, 8.967, 21.516], [0.421, 3.908, 17.609], [9.111, 9.011, 17.746], [6.917, 5.463, 23.101], [5.667, 8.967, 21.517], [2.508, 5.169, 18.423], [6.435, 1.319, 16.265], [8.062, 3.713, 23.524], [6.35, 1.749, 19.413], [6.418, 7.789, 16.476], [3.12, 6.168, 15.914], [4.558, 8.247, 14.993], [6.208, 9.644, 14.06], [4.901, 9.452, 14.348], [4.261, 2.466, 15.893], [10.339, 2.04, 19.072], [9.202, 7.473, 15.337], [10.395, 4.833, 15.422], [3.93, 10.33, 14.082], [6.394, 3.724, 19.597], [10.427, 4.881, 16.763], [9.844, 0.26, 14.215], [6.959, 7.277, 19.223], [4.898, 1.878, 18.003], [8.596, 8.826, 12.069], [5.272, 1.886, 16.634], [3.299, 1.723, 14.043], [5.186, 7.591, 15.97], [4.308, 2.53, 12.47]]}, "structure_after_r2SCAN": {"cell_angstrom": [10.5, 10.5, 29.0], "elements": "O Si Si O O Si Si O O Si O O Si O O O O O Si O O O O O O O O O Si O O Si O O O Si Si O O O Si O O O Si O O Si O O Si Si Si O Si O O O O Si O O Si Si Si O Si Si O O O O O O Hf O Hf Hf O O O O Hf Hf O Hf O O O O O O Hf Hf O O Hf Hf O O Hf O O Hf Hf O O O O Hf Hf O O Hf O O Hf O O O O O Hf O O Hf O Hf O Hf O O O O Hf O O O Hf O O O O Hf O B O O B O Lu O O O O B B O O O B Lu B O", "tags": "01110100000101101000111101010101000000001111011110100011100101011101100111221122212122111222121122112212222111121121112212121211122222121122112111111111111111111111", "positions_angstrom": [[0.079, 10.281, 7.827], [8.187, 3.028, 11.674], [7.366, 5.727, 10.817], [0.769, 3.635, 9.968], [1.404, 2.57, 7.623], [6.856, 3.347, 9.232], [5.028, 10.358, 7.192], [2.867, 2.865, 5.513], [10.083, 4.404, 7.847], [9.795, 4.608, 6.236], [2.537, 8.238, 8.596], [8.13, 2.798, 10.055], [1.362, 2.436, 6.002], [9.913, 0.378, 12.712], [6.366, 10.018, 11.216], [9.0, 10.304, 5.668], [8.583, 6.743, 10.46], [5.268, 10.115, 8.771], [1.043, 3.939, 8.423], [8.203, 4.44, 5.884], [0.244, 8.483, 10.358], [6.073, 6.514, 11.394], [1.523, 1.834, 11.842], [4.036, 0.544, 10.789], [4.459, 1.349, 6.888], [0.814, -0.043, 14.537], [0.972, 0.906, 5.612], [4.464, 8.341, 10.482], [0.024, 10.211, 6.19], [1.984, 4.471, 12.1], [4.045, 9.175, 6.658], [4.408, 2.137, 10.839], [6.815, 3.069, 7.667], [0.403, 8.743, 5.668], [2.076, 5.134, 8.028], [9.358, 0.05, 8.88], [3.682, 5.298, 8.25], [0.218, 3.483, 5.475], [10.279, 6.094, 5.786], [7.656, 1.917, 5.549], [4.561, 6.782, 10.89], [2.602, -0.074, 16.413], [7.778, 4.588, 11.922], [3.169, 2.951, 10.155], [0.621, 7.326, 6.409], [4.121, 5.646, 9.787], [7.456, 1.846, 12.48], [5.045, 9.845, 10.333], [8.562, 9.251, 9.433], [2.228, 7.192, 6.198], [1.284, 0.686, 15.911], [4.264, 2.882, 6.359], [7.805, 0.562, 6.413], [8.265, 0.832, 7.958], [10.443, 1.442, 11.598], [5.644, 2.548, 9.92], [6.876, 4.956, 9.469], [6.435, 10.212, 6.409], [4.238, 3.925, 7.617], [1.972, 6.085, 11.844], [4.31, 6.599, 7.497], [1.541, 6.414, 10.311], [3.308, 7.849, 7.207], [1.889, 3.262, 11.057], [1.159, 7.653, 9.296], [10.023, 0.841, 10.166], [7.058, 3.302, 6.096], [9.122, 8.278, 10.628], [3.486, 6.602, 12.102], [5.545, 3.432, 5.48], [0.199, 7.421, 7.993], [9.766, 2.844, 12.013], [9.846, 6.809, 19.646], [4.609, 7.013, 19.66], [4.568, 3.51, 21.762], [0.686, 3.513, 23.237], [5.949, 8.631, 19.132], [7.573, 10.327, 12.705], [5.983, 5.265, 21.28], [3.454, 5.26, 21.474], [3.128, 0.009, 23.285], [8.91, 0.047, 14.781], [7.231, 1.759, 22.863], [3.417, 6.971, 18.121], [8.705, 5.26, 21.475], [7.232, 8.759, 22.863], [9.815, 3.869, 19.647], [1.827, 2.165, 15.437], [8.117, 5.184, 17.511], [8.377, 7.008, 23.287], [5.937, 3.513, 23.235], [5.981, 1.763, 21.277], [3.374, 0.171, 18.229], [1.983, 8.758, 22.864], [8.427, 1.727, 18.228], [1.674, 7.243, 18.929], [1.982, 5.259, 22.865], [4.569, 7.01, 21.764], [2.378, 1.997, 18.316], [10.509, 5.935, 17.158], [1.982, 1.759, 22.863], [0.686, 0.013, 23.236], [2.275, 6.947, 15.883], [9.82, 3.51, 21.763], [9.818, 7.012, 21.763], [0.686, 7.014, 23.239], [0.732, 1.764, 21.279], [10.509, 0.793, 16.92], [4.525, 6.358, 16.296], [0.768, 5.351, 19.021], [7.755, 5.13, 19.384], [3.455, 8.759, 21.475], [0.984, 6.693, 12.968], [8.388, 7.08, 16.921], [8.378, 0.009, 23.286], [4.915, 0.032, 19.707], [2.823, 3.298, 16.821], [3.017, 4.74, 15.375], [3.127, 7.007, 23.287], [3.454, 1.762, 21.474], [1.818, 9.895, 19.005], [8.704, 8.761, 21.475], [0.498, 6.506, 14.829], [3.128, 3.509, 23.288], [4.353, 8.785, 17.828], [9.818, 0.011, 21.762], [7.065, 10.087, 18.314], [8.387, 0.255, 16.843], [9.844, -0.012, 19.722], [4.567, 0.011, 21.762], [5.936, 0.014, 23.236], [0.733, 5.264, 21.28], [8.704, 1.761, 21.473], [5.936, 7.013, 23.238], [10.686, 8.778, 19.126], [0.733, 8.763, 21.279], [0.661, 3.724, 17.396], [9.337, 8.82, 17.542], [7.233, 5.259, 22.864], [5.983, 8.763, 21.28], [2.756, 4.971, 18.226], [6.696, 1.252, 16.112], [8.378, 3.509, 23.287], [6.598, 1.567, 19.158], [6.547, 7.623, 16.379], [3.256, 6.012, 15.686], [4.733, 8.144, 14.83], [6.457, 9.567, 14.105], [5.127, 9.355, 14.233], [4.487, 2.34, 15.688], [10.614, 1.853, 18.864], [9.286, 7.29, 15.177], [10.524, 4.609, 15.208], [4.189, 10.229, 13.859], [6.6, 3.536, 19.371], [10.616, 4.662, 16.542], [10.046, 0.122, 14.058], [7.247, 7.099, 19.039], [5.093, 1.73, 17.803], [8.678, 8.777, 12.074], [5.502, 1.77, 16.435], [3.449, 1.591, 13.839], [5.342, 7.447, 15.79], [4.427, 2.59, 12.374]]}, "run_times": ["melt and quench of 2 cells with the learned potential PET-MAD, 64 runs (164 atoms): 1,990 to 3,538 s each on 4 vCPUs (AMD EPYC, Intel Xeon).", "r²SCAN relaxation, 128 runs (164 atoms): 103 to 1,039 s each on 16 vCPUs (AMD EPYC, Intel Xeon).", "HSE06 single point, 4 runs (164 atoms): 439 to 869 s each on 16 vCPUs (AMD EPYC, Intel Xeon)."]}